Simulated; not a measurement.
{"formula": "Cs3Mn2H9", "space_group": "P6_3/mmc", "property": "refractive index and optical absorption", "method": {"name": "r²SCAN by independent particles, moved to HSE06's gap, without excitons, local fields, phonons or spin–orbit coupling", "program": "dft", "known_error": "We have no test on magnets, and in our tests on 54 other crystals with direct gaps over 1.2 eV, it missed the refractive index measured below the gap by 3% on average."}, "notes": ["In a magnet one shift for all transitions is crude, and those within an ion's own shell, which colour many such crystals, are missing.", "The onsets share the error of HSE06's gap. In our tests on 44 magnetic insulators of 3d metals, HSE06 missed the measured gap, mostly an edge of absorption, by 0.7 eV on average, and was usually too wide.", "The remaining notes are on the crystal's structure and ground state.", "r²SCAN can choose the wrong magnetic order, or give one to a crystal that really has none."], "caution": "Some of these results are doubtful; see the notes after them.", "structure": {"cell": {"a": 6.418, "c": 15.388}, "sites": [["Cs", "2b", 0, 0, 0.25], ["Cs", "4f", "1/3", "2/3", 0.0766], ["Mn", "4f", "1/3", "2/3", 0.6629], ["H", "6h", 0.5596, 0.1192, 0.25], ["H", "12k", 0.1993, 0.3986, 0.6094]], "relaxed_in": "r²SCAN", "starting_structure": "a guess, made by putting other elements into another crystal's structure, and relaxing or resizing it with learned potentials"}, "values": {"refractive_index_at_long_wavelengths": 1.82, "electronic_permittivity": 3.31, "refractive_index_at_589_nm": 1.97, "refractive_index_at_589_nm_by_polarisation": {"across c": 1.77, "along c": 2.33}, "birefringence_at_long_wavelengths": 0.307, "birefringence_at_589_nm": 0.564, "abbe_number": null, "onset_of_direct_absorption_at_1_per_μm_eV": 2.48, "onset_above_band_gap_eV": 0.15, "onset_of_direct_absorption_at_10_per_μm_eV": 2.79, "direct_absorption_at_589_nm_per_μm": 0, "efficiency_of_an_ideal_solar_cell_0.5_μm_thick_by_direct_absorption_percent": 11.4}, "ground_state": {"method": "r²SCAN", "program": "dft", "energy_above_hull_meV_per_atom": 0, "magnetic_order": "antiferromagnetic"}, "notes_on_the_results": {"notes": ["Every transition is moved up by 0.91 eV, which makes the least direct gap 2.35 eV, as in HSE06. That is also its band gap, to within 0.02 eV.", "The transition across r²SCAN's least direct gap is forbidden or nearly so: its Kane energy 2|p|²/m is under 0.01 eV. The first transition at that point whose mean Kane energy is 1 eV or more lies 1.02 eV higher.", "Some polarisation reaches 1 per μm at 2.42 eV, and at 3.09 eV all of them do, a spread of 0.66 eV. By axis, it is first reached at 2.47 eV across c and 2.48 eV along c. In between, the strongest absorption falls back to 1.5 per μm, at 2.58 eV.", "Up to 9 eV, the mean ε₂, smoothed by 0.1 eV, has peaks of 4.0 at 3.2 eV, 2.9 at 5.3 eV, 3.1 at 6.1 eV and 3.3 at 7.1 eV.", "The mean index rises by 0.2270 from 656 to 486 nm, for an Abbe number of 4.3, which doesn't count, since the crystal absorbs at or near those wavelengths.", "Sunlight (AM1.5G) offers 8.4 mA/cm² above the band gap of 2.34 eV, of which a film 500 nm thick on a mirror, with no reflection at its front, absorbs 6.1. With only the radiative loss of a perfect absorber with that gap, a film's efficiency would be 11.4%.", "The order of its spins splits polarisations that the given structure makes alike, so the spread of the onsets is unsure, and the birefringence may owe something to that order.", "The remaining notes are on the crystal's structure and ground state.", "Without a U, the gap in r²SCAN of a compound with moments on an open d shell can be several times too narrow."]}, "run_times": {"this_property": ["HSE06 single point with band energies (56 atoms, 6 k-points, bands at 7 k-points, spin-polarised): 2.0 min on 32 vCPUs (Intel Xeon).", "r²SCAN single point with independent-particle optics (56 atoms, 36 k-points, 18-point k-mesh for the optics, 383 bands, k·p interpolation between the k-points, spin-polarised): 1.7 min on 16 vCPUs (AMD EPYC).", "r²SCAN single point with independent-particle optics (56 atoms, 36 k-points, 1 k-point for the optics, 117 empty bands, spin-polarised): 38 s on 16 vCPUs (AMD EPYC).", "Together these used 1.7 vCPU-hours."]}}